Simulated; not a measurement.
{"what": "the W 4f XPS line, atom by atom", "series": ["the W 4f line in this stack, by the atom's bonds and depth, with typical atoms of the commonest and the most unlike bondings", "the W 4f line of W in each bonding at an interface, from that of the W electrode there, by the stack"], "stack": "monoclinic HfO₂(010) between W(110) electrodes", "model": "The clean cell has 243 atoms and an area of 107 Å², with sides of 10.6 and 10.2 Å. It repeats the electrode and the oxide with no vacuum, so it's a shorted capacitor with two interfaces, whose outer planes of metal are 21.1 Å apart. The electrode is 5 atomic planes of bcc W(110). It's strained by +1.9% and −1.6% in the plane, to fit the oxide, which has r²SCAN's lattice. The oxide has its exact formula, with no further oxygen for the electrode. From interface 1 to 2, its planes of 8 cations have 8, 16, 16, 16, 16, 16, 16 and 8 O atoms before, between and after them. The learned potential PET-MAD annealed its faces from 2200 K, with springs that kept the electrode whole and the layers from mixing. r²SCAN took the lowest of 3 such stacks, tried 14 local disturbances on it (none of the last round lowered it by over 0.06 eV), and relaxed its atoms and period. It is one model, and a real interface has many structures.", "method": "XPS binding energies by ΔSCF in VASP 6.6.1, with plane waves to 420 eV and PAW potentials, in the meta-GGA r²SCAN, the meta-GGA LAK and the GGA PBEsol, each self-consistent. A binding energy is the total energy with one core electron taken from one atom, less the ground state's, with the atoms held. The valence electrons relax about the hole. The hole is spherical and has no spin, and the other core electrons are frozen, so there are no multiplets, spin–orbit splittings, satellites or widths. The structures were relaxed beforehand in our DFT code's r²SCAN. The runs have the one k-point (¼, ¼, 0), 0.2 eV of Gaussian smearing and no spin. The electron goes to the Fermi level, so the cell stays neutral. The hole's periodic images are removed by this study's own model of a Gaussian charge between grounded plates, with the oxide's calculated optical permittivity. The metal's electrons screen the hole, partly on its own atom, whose gain is counted in the bands within about 1 eV of the Fermi level. Holes are made only in the metal and within about 5.5 Å of it, since in so small a cell a further one and its images can pull the oxide's conduction band down to the Fermi level. The PAW files are Hf_sv_GW, O and W_sv_GW. Where mixing didn't settle, a run went on by direct minimisation, and any error from FEXCP is that first try's.", "known_errors": "Against measurements, this study's HSE06 values (r²SCAN's at metals) were off on average by 0.32 eV (28.4%) in 55 shifts of atoms at interfaces or defects (with the right sign in 50 of the 51 of 0.3 eV or more), 0.33 eV (12.1%) in 16 shifts between layers (with the right sign in 16 of the 16 of 0.3 eV or more) and 0.42 eV (42% of a typical shift of 1 eV) in 38 lines counted from another element's or from a metal's Fermi level. Our marks are 25% with nine right signs in ten for each of the first two groups, and 0.5 eV for the third. By those, the first misses. Without GeO₂'s values, whose miss led us to change Ge's PAW file, the first group was 0.29 eV (26.6%) off, and the first misses. 49 more measured values have no calculated one. A measured peak's assignment to a bonding is itself often inferred, and some were measured on another shell, as Ga's and Ge's 3d. Of the shifts in the first two groups, W's 3 were 0.08 eV (22%) off, too small. As a test of the frozen core, HSE06's shifts between gas molecules were set against all-electron ΔSCF in PySCF: W 4f was, in one shift, 0.20 eV (5%) too large. The oxide's binding energies include this model's interface dipole, and are probably too high: against 18 measurements, such stacks' barriers for electrons in our DFT code's HSE06 were 0.8 eV off on average (25%) with oxidised interfaces and 1.3 eV (42%) with stoichiometric ones, mostly too low. In r²SCAN, in two stacks on Ru, a 4 × 4 mesh of k-points lowered the metal's line by 0.12 to 0.13 eV, which can be most of a metal atom's shift, and six of the oxide's by up to 0.06 eV (6% of a shift of 1 eV). In four stacks, twice the area moved eight of the oxide's lines by −0.07 to +0.12 eV. It raised most those whose hole draws part of an electron into the oxide, as happens where the barrier is low. ", "conventions": "A shift is positive where the binding energy is higher, and counts from a layer's mean line in the clean stack: W 4f from that of the electrode. A mean line is that of the layer's regular inner atoms, with their mean initial state and the mean screening of up to three of them. In the oxide they are those 3 to 5.5 Å from the metal, which screens them more than it would a thick film, and so unevenly that this zero is uncertain by a few tenths of an eV. A shift's initial-state part is that of the core's Kohn–Sham level in the ground state, and its final-state part is the rest, which comes from how the hole is screened. Each binding energy is calculated as a difference from the same line in a gas, and put on an absolute scale by the measured W 4f₇/₂ at 37.92 eV in W(CO)₆ (as given in Chen, Lawrence Berkeley Laboratory preprint LBL-11443, 1980). A shift uses no measured value. Bader charges are our DFT code's, in r²SCAN, without the hole. Atoms keep their numbers in the clean stack. A depth counts from the plane that divides two layers, which an interface's own atoms can lie on either side of.", "mean_lines": [{"line": "W 4f", "layer": "electrode", "inner_atoms": 15, "of_which_a_hole_counts_in_the_mean": 1, "shift_eV": "the zero", "W 4f₇/₂ binding energy from the Fermi level, eV": {"r²SCAN": 31.03, "LAK": 31.08, "PBEsol": 31.09}, "standard_deviation_of_their_initial_state_shifts_in_PBEsol_eV": 0.02}], "atoms_with_a_hole": [{"atom": "W65", "place": "in the electrode's outer plane at interface 1", "bonds_angstrom": {"W53": 2.585, "W49": 2.627, "W66": 2.638, "W64": 2.724, "W62": 2.815, "W69": 2.816, "Hf86": 2.922, "W50": 3.001, "W52": 3.107, "W61": 3.112, "W70": 3.168}, "bader_charge": -0.33, "W 4f shift, eV": {"r²SCAN": -0.65, "LAK": -0.68, "PBEsol": -0.59}, "parts_of_PBEsol's_shift_eV": {"initial_state": -0.48, "final_state": -0.11}, "W 4f₇/₂ binding energy from the Fermi level, eV": {"r²SCAN": 30.38, "LAK": 30.4, "PBEsol": 30.51}}, {"atom": "W75", "place": "in the electrode's outer plane at interface 1", "bonds_angstrom": {"W60": 2.558, "W57": 2.653, "W74": 2.669, "W68": 2.697, "W63": 2.802, "W71": 2.825, "W59": 3.024, "W58": 3.109, "W72": 3.213, "W70": 3.269}, "bader_charge": -0.06, "W 4f shift, eV": {"r²SCAN": -0.29, "LAK": -0.33, "PBEsol": -0.26}, "parts_of_PBEsol's_shift_eV": {"initial_state": -0.11, "final_state": -0.15}, "W 4f₇/₂ binding energy from the Fermi level, eV": {"r²SCAN": 30.74, "LAK": 30.75, "PBEsol": 30.83}}, {"atom": "W74", "place": "in the electrode's outer plane at interface 1", "bonds_angstrom": {"O79": 2.081, "O83": 2.224, "W75": 2.669, "W59": 2.675, "W56": 2.675, "W70": 2.773, "W57": 3.098, "W47": 3.135, "W69": 3.215, "W63": 3.256}, "bader_charge": 0.45, "W 4f shift, eV": {"r²SCAN": 0.16, "LAK": 0.16, "PBEsol": 0.17}, "parts_of_PBEsol's_shift_eV": {"initial_state": 0.28, "final_state": -0.11}, "W 4f₇/₂ binding energy from the Fermi level, eV": {"r²SCAN": 31.19, "LAK": 31.23, "PBEsol": 31.26}}, {"atom": "W66", "place": "in the electrode's outer plane at interface 1", "bonds_angstrom": {"W65": 2.638, "W67": 2.726, "W70": 2.734, "W63": 2.767, "W50": 2.839, "W54": 2.853, "W62": 3.189, "W71": 3.216, "W53": 3.238, "W51": 3.257, "Hf86": 3.268, "Hf89": 3.604}, "bader_charge": -0.23, "W 4f shift, eV": {"r²SCAN": -0.01, "LAK": 0.01, "PBEsol": -0.01}, "parts_of_PBEsol's_shift_eV": {"initial_state": 0.14, "final_state": -0.15}, "W 4f₇/₂ binding energy from the Fermi level, eV": {"r²SCAN": 31.02, "LAK": 31.08, "PBEsol": 31.08}}, {"atom": "W62", "place": "in the electrode's outer plane at interface 1", "bonds_angstrom": {"O77": 2.21, "O79": 2.225, "W63": 2.739, "W65": 2.815, "W47": 2.822, "W50": 2.893, "W66": 3.189, "W59": 3.251, "W49": 3.353, "Hf89": 3.607}, "bader_charge": 0.42, "W 4f shift, eV": {"r²SCAN": 0.5, "LAK": 0.52, "PBEsol": 0.46}, "parts_of_PBEsol's_shift_eV": {"initial_state": 0.66, "final_state": -0.2}, "W 4f₇/₂ binding energy from the Fermi level, eV": {"r²SCAN": 31.52, "LAK": 31.59, "PBEsol": 31.55}}, {"atom": "W13", "place": "in the electrode's outer plane at interface 2", "bonds_angstrom": {"O237": 2.096, "O241": 2.138, "W12": 2.662, "W25": 2.774, "W1": 2.775, "W17": 2.865, "W16": 3.21, "W26": 3.291}, "bader_charge": 0.51, "W 4f shift, eV": {"r²SCAN": 0.55, "LAK": 0.58, "PBEsol": 0.49}, "parts_of_PBEsol's_shift_eV": {"initial_state": 0.63, "final_state": -0.14}, "W 4f₇/₂ binding energy from the Fermi level, eV": {"r²SCAN": 31.57, "LAK": 31.65, "PBEsol": 31.58}}, {"atom": "W8", "place": "in the electrode's outer plane at interface 2", "bonds_angstrom": {"O242": 2.023, "W15": 2.586, "W12": 2.766, "W28": 2.774, "W25": 2.848, "W4": 2.863, "W9": 2.93, "W11": 3.111, "W30": 3.192, "W22": 3.286}, "bader_charge": 0.42, "W 4f shift, eV": {"r²SCAN": 0.36, "LAK": 0.4, "PBEsol": 0.31}, "parts_of_PBEsol's_shift_eV": {"initial_state": 0.45, "final_state": -0.14}, "W 4f₇/₂ binding energy from the Fermi level, eV": {"r²SCAN": 31.39, "LAK": 31.48, "PBEsol": 31.41}}, {"atom": "W5", "place": "in the electrode's outer plane at interface 2", "bonds_angstrom": {"O238": 2.035, "W6": 2.628, "W23": 2.773, "W2": 2.787, "W19": 2.791, "W4": 2.804, "W9": 2.831, "W20": 3.167, "W22": 3.207, "W10": 3.216, "W1": 3.363}, "bader_charge": 0.32, "W 4f shift, eV": {"r²SCAN": 0.2, "LAK": 0.22, "PBEsol": 0.17}, "parts_of_PBEsol's_shift_eV": {"initial_state": 0.25, "final_state": -0.08}, "W 4f₇/₂ binding energy from the Fermi level, eV": {"r²SCAN": 31.22, "LAK": 31.3, "PBEsol": 31.26}}, {"atom": "W11", "place": "in the electrode's outer plane at interface 2", "bonds_angstrom": {"O240": 2.382, "W4": 2.668, "W28": 2.684, "W10": 2.702, "W24": 2.715, "W7": 2.805, "W15": 2.894, "W18": 3.099, "W8": 3.111, "W6": 3.135, "W27": 3.18, "Hf228": 3.231}, "bader_charge": -0.09, "W 4f shift, eV": {"r²SCAN": -0.21, "LAK": -0.22, "PBEsol": -0.18}, "parts_of_PBEsol's_shift_eV": {"initial_state": -0.06, "final_state": -0.12}, "W 4f₇/₂ binding energy from the Fermi level, eV": {"r²SCAN": 30.82, "LAK": 30.86, "PBEsol": 30.91}}, {"atom": "W6", "place": "in the electrode's outer plane at interface 2", "bonds_angstrom": {"O243": 2.267, "W24": 2.589, "W5": 2.628, "W20": 2.652, "W7": 2.664, "W10": 2.844, "W3": 2.914, "W23": 3.049, "W21": 3.086, "W11": 3.135, "W2": 3.285}, "bader_charge": 0.02, "W 4f shift, eV": {"r²SCAN": -0.28, "LAK": -0.3, "PBEsol": -0.25}, "parts_of_PBEsol's_shift_eV": {"initial_state": -0.14, "final_state": -0.11}, "W 4f₇/₂ binding energy from the Fermi level, eV": {"r²SCAN": 30.75, "LAK": 30.77, "PBEsol": 30.85}}, {"atom": "W38", "place": "4.4 Å into the electrode from the electrode's outer plane at interface 2", "bonds_angstrom": {"W39": 2.69, "W45": 2.702, "W58": 2.734, "W28": 2.741, "W55": 2.745, "W25": 2.759, "W34": 2.806, "W42": 2.808, "W30": 3.133, "W52": 3.14, "W43": 3.177, "W60": 3.18, "W41": 3.183, "W22": 3.187}, "bader_charge": 0.01, "W 4f shift, eV": {"r²SCAN": 0.0, "LAK": 0.01, "PBEsol": 0.0}, "parts_of_PBEsol's_shift_eV": {"initial_state": 0.0, "final_state": 0.0}, "W 4f₇/₂ binding energy from the Fermi level, eV": {"r²SCAN": 31.03, "LAK": 31.08, "PBEsol": 31.09}}], "agreement_of_the_functionals_on_those_shifts": {"margin": 0.1, "all methods": {"on_each_atom's_sign": {"agree": 9, "disagree": 0, "too_close_to_tell": 2}, "on_each_pair's_order": {"agree": 49, "disagree": 0, "too_close_to_tell": 6}}, "LAK against r²SCAN": {"on_each_atom's_sign": {"agree": 9, "disagree": 0, "too_close_to_tell": 2}, "on_each_pair's_order": {"agree": 49, "disagree": 0, "too_close_to_tell": 6}, "mean_difference": 0.00364, "mean_absolute_difference_as_percent_of_the_mean_size": 7.5, "mean_absolute_difference_in_changes_between_atoms_as_percent_of_their_mean_size": 7.0}, "PBEsol against r²SCAN": {"on_each_atom's_sign": {"agree": 9, "disagree": 0, "too_close_to_tell": 2}, "on_each_pair's_order": {"agree": 49, "disagree": 0, "too_close_to_tell": 6}, "mean_difference": -0.00182, "mean_absolute_difference_as_percent_of_the_mean_size": 10.6, "mean_absolute_difference_in_changes_between_atoms_as_percent_of_their_mean_size": 10.4}}, "PBEsol's initial-state shifts of all the W atoms, with no hole": [{"layer": "electrode", "bonded_to": "ten W and two Hf", "atoms": 1, "mean_eV": 0.14}, {"layer": "electrode", "bonded_to": "seven W, two O and one Hf", "atoms": 2, "mean_eV": 0.57, "range_eV": [0.48, 0.66]}, {"layer": "electrode", "bonded_to": "ten W, one Hf and one O", "atoms": 2, "mean_eV": 0.06, "range_eV": [-0.06, 0.17]}, {"layer": "electrode", "bonded_to": "ten W and one Hf", "atoms": 6, "mean_eV": -0.25, "range_eV": [-0.48, -0.1]}, {"layer": "electrode", "bonded_to": "six W and two O", "atoms": 1, "mean_eV": 0.63}, {"layer": "electrode", "bonded_to": "eight W and two O", "atoms": 2, "mean_eV": 0.36, "range_eV": [0.28, 0.44]}, {"layer": "electrode", "bonded_to": "eight W and one O", "atoms": 1, "mean_eV": -0.2}, {"layer": "electrode", "bonded_to": "nine W and one O", "atoms": 4, "mean_eV": 0.11, "range_eV": [-0.13, 0.45]}, {"layer": "electrode", "bonded_to": "ten W and one O", "atoms": 10, "mean_eV": 0.11, "range_eV": [-0.14, 0.31]}, {"layer": "electrode", "bonded_to": "ten W", "atoms": 1, "mean_eV": -0.11}, {"layer": "electrode", "bonded_to": "14 W", "atoms": 45, "mean_eV": -0.01, "range_eV": [-0.09, 0.08]}], "median minutes for one hole on 32 CPUs, with each functional starting from the last one's orbitals": {"PBEsol": 12.2, "r²SCAN": 17.2, "LAK": 11.1}, "run_times": ["single points of the ground state in VASP, in PBEsol, then r²SCAN, then LAK (243 atoms): 2,683 s on 32 vCPUs (AMD EPYC).", "single points with a core hole in VASP, in PBEsol, then r²SCAN, then LAK, 11 runs (243 atoms): 1,535 to 3,905 s each on 32 vCPUs (AMD EPYC, Intel Xeon)."]}